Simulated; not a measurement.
{"formula": "C18H12N6O4Zn", "space_group": "C2", "property": "infrared spectrum", "method": {"name": "r²SCAN+rVV10, from the harmonic vibrations at Γ and the Born charges, with the response to a field in r²SCAN", "program": "dft", "known_error": "In our tests of r²SCAN on 200 measured infrared and Raman lines of 41 crystals, half of the frequencies were within 1.6% and nine in ten within 7%, soft ones worst, but no intensity was compared with a measurement."}, "notes": ["By symmetry, the optical modes are 60A + 60B, seen in both Raman and infrared spectra.", "Only a few kinds of bond are examined in naming a mode's motion, so it may also stretch others.", "The lines are at their harmonic, transverse frequencies. Stability away from Γ wasn't calculated. Intensities are areas, averaged over directions and for a mole of the formula as it's written. A relative one has the largest as 100. Brackets give the direction of the field that is absorbed. Only the main shares of the kinetic energy are given.", "Harmonic stretches of bonds to H lie several per cent above the real ones.", "The remaining notes are on the crystal's structure and ground state.", "The gap in r²SCAN+rVV10 is typically 20 to 30% too narrow, by our tests."], "caution": "Some of these results are doubtful; see the notes after them.", "values": {"infrared_active_lines": 120, "strongest_line_cm-1": 1365, "its_intensity_km_per_mol": 1623, "total_intensity_km_per_mol": 7669, "highest_polar_longitudinal_frequency_cm-1": 3232, "lines": [{"frequency_cm-1": 15, "symmetry": "B (⊥ b)", "relative_intensity": 1, "raman_active": true, "kinetic_energy": "O 45%, C 36%", "motion": "turns C₉H₆O₂N₃ groups"}, {"frequency_cm-1": 66, "symmetry": "B (⊥ b)", "relative_intensity": 0, "raman_active": true, "kinetic_energy": "C 56%, N 22%", "motion": "shifts C₉H₆O₂N₃ groups"}, {"frequency_cm-1": 73, "symmetry": "A (∥ b)", "relative_intensity": 0, "raman_active": true, "kinetic_energy": "C 43%, O 39%", "motion": "turns C₉H₆O₂N₃ groups"}, {"frequency_cm-1": 78, "symmetry": "A (∥ b)", "relative_intensity": 0, "raman_active": true, "kinetic_energy": "C 58%, N 18%"}, {"frequency_cm-1": 79, "symmetry": "B (⊥ b)", "relative_intensity": 0, "raman_active": true, "kinetic_energy": "N 48%, C 41%", "motion": "bends C₉H₆O₂N₃ groups"}, {"frequency_cm-1": 88, "symmetry": "A (∥ b)", "relative_intensity": 0, "raman_active": true, "kinetic_energy": "C 39%, N 33%, O 23%", "motion": "turns C₉H₆O₂N₃ groups"}, {"frequency_cm-1": 102, "symmetry": "B (⊥ b)", "relative_intensity": 0, "raman_active": true, "kinetic_energy": "C 42%, N 23%, O 16%", "motion": "bends C₉H₆O₂N₃ groups"}, {"frequency_cm-1": 108, "symmetry": "A (∥ b)", "relative_intensity": 0, "raman_active": true, "kinetic_energy": "O 47%, C 32%", "motion": "turns C₉H₆O₂N₃ groups"}, {"frequency_cm-1": 116, "symmetry": "A (∥ b)", "relative_intensity": 0, "raman_active": true, "kinetic_energy": "C 57%, N 16%", "motion": "bends C₉H₆O₂N₃ groups"}, {"frequency_cm-1": 117, "symmetry": "B (⊥ b)", "relative_intensity": 0, "raman_active": true, "kinetic_energy": "O 75%"}, {"frequency_cm-1": 133, "symmetry": "A (∥ b)", "relative_intensity": 0, "raman_active": true, "kinetic_energy": "O 52%, C 25%, N 18%", "motion": "bends C₉H₆O₂N₃ groups"}, {"frequency_cm-1": 137, "symmetry": "B (⊥ b)", "relative_intensity": 0, "raman_active": true, "kinetic_energy": "C 74%, H 18%"}, {"frequency_cm-1": 147, "symmetry": "B (⊥ b)", "relative_intensity": 2, "raman_active": true, "kinetic_energy": "C 41%, O 33%", "motion": "bends C₉H₆O₂N₃ groups"}, {"frequency_cm-1": 152, "symmetry": "A (∥ b)", "relative_intensity": 0, "raman_active": true, "kinetic_energy": "C 82%", "motion": "shifts C₉H₆O₂N₃ groups"}, {"frequency_cm-1": 172, "symmetry": "A (∥ b)", "relative_intensity": 0, "raman_active": true, "kinetic_energy": "O 38%, N 31%, C 23%", "motion": "bends C₉H₆O₂N₃ groups"}, {"frequency_cm-1": 181, "symmetry": "B (⊥ b)", "relative_intensity": 3, "raman_active": true, "kinetic_energy": "C 43%, N 36%", "motion": "bends C₉H₆O₂N₃ groups"}, {"frequency_cm-1": 183, "symmetry": "B (⊥ b)", "relative_intensity": 4, "raman_active": true, "kinetic_energy": "Zn 46%, O 24%, C 18%"}, {"frequency_cm-1": 184, "symmetry": "A (∥ b)", "relative_intensity": 0, "raman_active": true, "kinetic_energy": "C 45%, N 24%, O 23%", "motion": "bends C₉H₆O₂N₃ groups"}, {"frequency_cm-1": 203, "symmetry": "B (⊥ b)", "relative_intensity": 3, "raman_active": true, "kinetic_energy": "Zn 39%, C 29%"}, {"frequency_cm-1": 212, "symmetry": "A (∥ b)", "relative_intensity": 2, "raman_active": true, "kinetic_energy": "C 35%, N 35%", "motion": "bends C₉H₆O₂N₃ groups"}, {"frequency_cm-1": 224, "symmetry": "B (⊥ b)", "relative_intensity": 1, "raman_active": true, "kinetic_energy": "C 39%, N 38%, O 16%", "motion": "bends C₉H₆O₂N₃ groups"}, {"frequency_cm-1": 224, "symmetry": "A (∥ b)", "relative_intensity": 3, "raman_active": true, "kinetic_energy": "C 34%, N 26%, Zn 25%", "motion": "bends C₉H₆O₂N₃ groups"}, {"frequency_cm-1": 282, "symmetry": "B (⊥ b)", "relative_intensity": 1, "raman_active": true, "kinetic_energy": "C 37%, O 23%, N 19%", "motion": "bends C₉H₆O₂N₃ groups"}, {"frequency_cm-1": 299, "symmetry": "A (∥ b)", "relative_intensity": 0, "raman_active": true, "kinetic_energy": "C 37%, O 21%, N 19%", "motion": "bends C₉H₆O₂N₃ groups"}, {"frequency_cm-1": 353, "symmetry": "B (⊥ b)", "relative_intensity": 1, "raman_active": true, "kinetic_energy": "C 65%, N 18%", "motion": "bends C₉H₆O₂N₃ groups"}, {"frequency_cm-1": 357, "symmetry": "A (∥ b)", "relative_intensity": 0, "raman_active": true, "kinetic_energy": "C 54%, O 21%, N 18%", "motion": "bends C₉H₆O₂N₃ groups"}, {"frequency_cm-1": 366, "symmetry": "A (∥ b)", "relative_intensity": 0, "raman_active": true, "kinetic_energy": "C 64%, N 21%", "motion": "bends C₉H₆O₂N₃ groups"}, {"frequency_cm-1": 368, "symmetry": "B (⊥ b)", "relative_intensity": 3, "raman_active": true, "kinetic_energy": "C 50%, N 17%, O 17%", "motion": "bends C₉H₆O₂N₃ groups"}, {"frequency_cm-1": 422, "symmetry": "B (⊥ b)", "relative_intensity": 0, "raman_active": true, "kinetic_energy": "C 72%, H 27%", "motion": "bends C₉H₆O₂N₃ groups"}, {"frequency_cm-1": 434, "symmetry": "A (∥ b)", "relative_intensity": 0, "raman_active": true, "kinetic_energy": "C 73%, H 26%", "motion": "bends C₉H₆O₂N₃ groups"}, {"frequency_cm-1": 456, "symmetry": "A (∥ b)", "relative_intensity": 0, "raman_active": true, "kinetic_energy": "C 62%, N 19%", "motion": "bends C₉H₆O₂N₃ groups"}, {"frequency_cm-1": 460, "symmetry": "B (⊥ b)", "relative_intensity": 0, "raman_active": true, "kinetic_energy": "C 62%, N 17%", "motion": "bends C₉H₆O₂N₃ groups"}, {"frequency_cm-1": 512, "symmetry": "A (∥ b)", "relative_intensity": 5, "raman_active": true, "kinetic_energy": "C 53%, O 32%", "motion": "bends C₉H₆O₂N₃ groups"}, {"frequency_cm-1": 513, "symmetry": "B (⊥ b)", "relative_intensity": 1, "raman_active": true, "kinetic_energy": "C 52%, O 33%", "motion": "bends C₉H₆O₂N₃ groups"}, {"frequency_cm-1": 533, "symmetry": "A (∥ b)", "relative_intensity": 0, "raman_active": true, "kinetic_energy": "C 71%, H 22%", "motion": "bends C₉H₆O₂N₃ groups"}, {"frequency_cm-1": 538, "symmetry": "B (⊥ b)", "relative_intensity": 4, "raman_active": true, "kinetic_energy": "C 70%, H 23%", "motion": "bends C₉H₆O₂N₃ groups"}, {"frequency_cm-1": 603, "symmetry": "B (⊥ b)", "relative_intensity": 8, "raman_active": true, "kinetic_energy": "O 62%, C 29%", "motion": "bends C₉H₆O₂N₃ groups"}, {"frequency_cm-1": 608, "symmetry": "A (∥ b)", "relative_intensity": 1, "raman_active": true, "kinetic_energy": "O 61%, C 31%", "motion": "bends C₉H₆O₂N₃ groups"}, {"frequency_cm-1": 640, "symmetry": "B (⊥ b)", "relative_intensity": 2, "raman_active": true, "kinetic_energy": "C 89%", "motion": "bends C₉H₆O₂N₃ groups"}, {"frequency_cm-1": 641, "symmetry": "A (∥ b)", "relative_intensity": 0, "raman_active": true, "kinetic_energy": "C 87%", "motion": "bends C₉H₆O₂N₃ groups"}, {"frequency_cm-1": 670, "symmetry": "A (∥ b)", "relative_intensity": 1, "raman_active": true, "kinetic_energy": "N 44%, C 32%, H 23%", "motion": "bends C₉H₆O₂N₃ groups"}, {"frequency_cm-1": 671, "symmetry": "B (⊥ b)", "relative_intensity": 3, "raman_active": true, "kinetic_energy": "N 46%, C 31%, H 22%", "motion": "bends C₉H₆O₂N₃ groups"}, {"frequency_cm-1": 692, "symmetry": "B (⊥ b)", "relative_intensity": 0, "raman_active": true, "kinetic_energy": "N 69%, C 24%", "motion": "bends C₉H₆O₂N₃ groups"}, {"frequency_cm-1": 694, "symmetry": "A (∥ b)", "relative_intensity": 0, "raman_active": true, "kinetic_energy": "N 67%, C 23%", "motion": "bends C₉H₆O₂N₃ groups"}, {"frequency_cm-1": 712, "symmetry": "B (⊥ b)", "relative_intensity": 7, "raman_active": true, "kinetic_energy": "C 77%, H 18%", "motion": "bends C₉H₆O₂N₃ groups"}, {"frequency_cm-1": 713, "symmetry": "A (∥ b)", "relative_intensity": 0, "raman_active": true, "kinetic_energy": "C 76%, H 17%", "motion": "bends C₉H₆O₂N₃ groups"}, {"frequency_cm-1": 729, "symmetry": "B (⊥ b)", "relative_intensity": 1, "raman_active": true, "kinetic_energy": "C 63%, O 27%", "motion": "bends C₉H₆O₂N₃ groups"}, {"frequency_cm-1": 731, "symmetry": "A (∥ b)", "relative_intensity": 1, "raman_active": true, "kinetic_energy": "C 63%, O 26%", "motion": "bends C₉H₆O₂N₃ groups"}, {"frequency_cm-1": 788, "symmetry": "B (⊥ b)", "relative_intensity": 12, "raman_active": true, "kinetic_energy": "C 72%, H 22%", "motion": "bends C₉H₆O₂N₃ groups"}, {"frequency_cm-1": 794, "symmetry": "A (∥ b)", "relative_intensity": 0, "raman_active": true, "kinetic_energy": "C 72%, H 21%", "motion": "bends C₉H₆O₂N₃ groups"}, {"frequency_cm-1": 845, "symmetry": "B (⊥ b)", "relative_intensity": 2, "raman_active": true, "kinetic_energy": "C 44%, O 36%, H 19%"}, {"frequency_cm-1": 847, "symmetry": "A (∥ b)", "relative_intensity": 0, "raman_active": true, "kinetic_energy": "H 65%, C 30%", "motion": "bends C₉H₆O₂N₃ groups"}, {"frequency_cm-1": 851, "symmetry": "A (∥ b)", "relative_intensity": 5, "raman_active": true, "kinetic_energy": "C 47%, O 42%"}, {"frequency_cm-1": 852, "symmetry": "B (⊥ b)", "relative_intensity": 0, "raman_active": true, "kinetic_energy": "H 60%, C 30%", "motion": "bends C₉H₆O₂N₃ groups"}, {"frequency_cm-1": 873, "symmetry": "B (⊥ b)", "relative_intensity": 5, "raman_active": true, "kinetic_energy": "H 67%, C 31%", "motion": "bends C₉H₆O₂N₃ groups"}, {"frequency_cm-1": 876, "symmetry": "A (∥ b)", "relative_intensity": 1, "raman_active": true, "kinetic_energy": "H 73%, C 26%", "motion": "bends C₉H₆O₂N₃ groups"}, {"frequency_cm-1": 888, "symmetry": "A (∥ b)", "relative_intensity": 0, "raman_active": true, "kinetic_energy": "H 61%, C 37%", "motion": "bends C₉H₆O₂N₃ groups"}, {"frequency_cm-1": 891, "symmetry": "B (⊥ b)", "relative_intensity": 4, "raman_active": true, "kinetic_energy": "H 62%, C 36%", "motion": "bends C₉H₆O₂N₃ groups"}, {"frequency_cm-1": 902, "symmetry": "B (⊥ b)", "relative_intensity": 3, "raman_active": true, "kinetic_energy": "H 70%, C 25%", "motion": "bends C₉H₆O₂N₃ groups"}, {"frequency_cm-1": 904, "symmetry": "A (∥ b)", "relative_intensity": 1, "raman_active": true, "kinetic_energy": "H 67%, C 28%", "motion": "bends C₉H₆O₂N₃ groups"}, {"frequency_cm-1": 984, "symmetry": "A (∥ b)", "relative_intensity": 0, "raman_active": true, "kinetic_energy": "H 56%, C 26%, N 18%", "motion": "bends C₉H₆O₂N₃ groups"}, {"frequency_cm-1": 984, "symmetry": "B (⊥ b)", "relative_intensity": 0, "raman_active": true, "kinetic_energy": "H 56%, C 26%, N 18%", "motion": "bends C₉H₆O₂N₃ groups"}, {"frequency_cm-1": 984, "symmetry": "B (⊥ b)", "relative_intensity": 0, "raman_active": true, "kinetic_energy": "N 55%, H 23%, C 23%", "motion": "bends C₉H₆O₂N₃ groups"}, {"frequency_cm-1": 988, "symmetry": "A (∥ b)", "relative_intensity": 0, "raman_active": true, "kinetic_energy": "N 54%, H 24%, C 22%", "motion": "bends C₉H₆O₂N₃ groups"}, {"frequency_cm-1": 998, "symmetry": "A (∥ b)", "relative_intensity": 0, "raman_active": true, "kinetic_energy": "C 50%, N 27%, H 23%", "motion": "bends C₉H₆O₂N₃ groups"}, {"frequency_cm-1": 1003, "symmetry": "B (⊥ b)", "relative_intensity": 2, "raman_active": true, "kinetic_energy": "C 55%, N 34%", "motion": "bends C₉H₆O₂N₃ groups"}, {"frequency_cm-1": 1007, "symmetry": "B (⊥ b)", "relative_intensity": 0, "raman_active": true, "kinetic_energy": "H 72%, C 27%", "motion": "bends C₉H₆O₂N₃ groups"}, {"frequency_cm-1": 1008, "symmetry": "A (∥ b)", "relative_intensity": 0, "raman_active": true, "kinetic_energy": "H 58%, C 34%", "motion": "bends C₉H₆O₂N₃ groups"}, {"frequency_cm-1": 1031, "symmetry": "A (∥ b)", "relative_intensity": 3, "raman_active": true, "kinetic_energy": "C 55%, H 32%", "motion": "bends C₉H₆O₂N₃ groups"}, {"frequency_cm-1": 1032, "symmetry": "B (⊥ b)", "relative_intensity": 2, "raman_active": true, "kinetic_energy": "C 59%, H 30%", "motion": "bends C₉H₆O₂N₃ groups"}, {"frequency_cm-1": 1048, "symmetry": "B (⊥ b)", "relative_intensity": 4, "raman_active": true, "kinetic_energy": "N 55%, H 23%, C 22%"}, {"frequency_cm-1": 1052, "symmetry": "A (∥ b)", "relative_intensity": 11, "raman_active": true, "kinetic_energy": "N 54%, C 23%, H 22%"}, {"frequency_cm-1": 1111, "symmetry": "A (∥ b)", "relative_intensity": 8, "raman_active": true, "kinetic_energy": "C 49%, H 34%, N 16%"}, {"frequency_cm-1": 1113, "symmetry": "B (⊥ b)", "relative_intensity": 5, "raman_active": true, "kinetic_energy": "C 50%, H 33%, N 17%"}, {"frequency_cm-1": 1126, "symmetry": "A (∥ b)", "relative_intensity": 0, "raman_active": true, "kinetic_energy": "H 77%, C 22%", "motion": "bends C₉H₆O₂N₃ groups"}, {"frequency_cm-1": 1127, "symmetry": "B (⊥ b)", "relative_intensity": 0, "raman_active": true, "kinetic_energy": "H 77%, C 22%", "motion": "bends C₉H₆O₂N₃ groups"}, {"frequency_cm-1": 1150, "symmetry": "B (⊥ b)", "relative_intensity": 0, "raman_active": true, "kinetic_energy": "C 48%, H 37%"}, {"frequency_cm-1": 1152, "symmetry": "A (∥ b)", "relative_intensity": 0, "raman_active": true, "kinetic_energy": "C 49%, H 37%"}, {"frequency_cm-1": 1200, "symmetry": "B (⊥ b)", "relative_intensity": 3, "raman_active": true, "kinetic_energy": "H 68%, C 26%", "motion": "bends C₉H₆O₂N₃ groups"}, {"frequency_cm-1": 1201, "symmetry": "A (∥ b)", "relative_intensity": 1, "raman_active": true, "kinetic_energy": "H 67%, C 27%", "motion": "bends C₉H₆O₂N₃ groups"}, {"frequency_cm-1": 1228, "symmetry": "B (⊥ b)", "relative_intensity": 1, "raman_active": true, "kinetic_energy": "H 69%, N 22%", "motion": "bends C₉H₆O₂N₃ groups"}, {"frequency_cm-1": 1229, "symmetry": "A (∥ b)", "relative_intensity": 4, "raman_active": true, "kinetic_energy": "H 73%, N 21%", "motion": "bends C₉H₆O₂N₃ groups"}, {"frequency_cm-1": 1254, "symmetry": "A (∥ b)", "relative_intensity": 13, "raman_active": true, "kinetic_energy": "H 39%, C 38%, N 23%"}, {"frequency_cm-1": 1256, "symmetry": "B (⊥ b)", "relative_intensity": 5, "raman_active": true, "kinetic_energy": "H 41%, C 37%, N 22%"}, {"frequency_cm-1": 1300, "symmetry": "B (⊥ b)", "relative_intensity": 3, "raman_active": true, "kinetic_energy": "C 40%, H 32%, N 28%"}, {"frequency_cm-1": 1302, "symmetry": "A (∥ b)", "relative_intensity": 0, "raman_active": true, "kinetic_energy": "C 40%, H 33%, N 27%"}, {"frequency_cm-1": 1328, "symmetry": "B (⊥ b)", "relative_intensity": 0, "raman_active": true, "kinetic_energy": "H 49%, C 38%", "motion": "bends C₉H₆O₂N₃ groups"}, {"frequency_cm-1": 1330, "symmetry": "A (∥ b)", "relative_intensity": 0, "raman_active": true, "kinetic_energy": "H 48%, C 38%", "motion": "bends C₉H₆O₂N₃ groups"}, {"frequency_cm-1": 1365, "symmetry": "B (⊥ b)", "relative_intensity": 100, "raman_active": true, "kinetic_energy": "C 70%, O 23%", "motion": "stretches C–O"}, {"frequency_cm-1": 1374, "symmetry": "A (∥ b)", "relative_intensity": 4, "raman_active": true, "kinetic_energy": "C 84%", "motion": "stretches C–C antisymmetrically"}, {"frequency_cm-1": 1380, "symmetry": "B (⊥ b)", "relative_intensity": 2, "raman_active": true, "kinetic_energy": "C 91%", "motion": "stretches C–C antisymmetrically"}, {"frequency_cm-1": 1385, "symmetry": "A (∥ b)", "relative_intensity": 26, "raman_active": true, "kinetic_energy": "C 71%, O 18%"}, {"frequency_cm-1": 1395, "symmetry": "B (⊥ b)", "relative_intensity": 2, "raman_active": true, "kinetic_energy": "N 58%, C 34%", "motion": "stretches C–N"}, {"frequency_cm-1": 1397, "symmetry": "A (∥ b)", "relative_intensity": 4, "raman_active": true, "kinetic_energy": "N 55%, C 38%", "motion": "stretches C–N"}, {"frequency_cm-1": 1448, "symmetry": "B (⊥ b)", "relative_intensity": 2, "raman_active": true, "kinetic_energy": "C 68%, H 24%", "motion": "stretches C–C"}, {"frequency_cm-1": 1449, "symmetry": "A (∥ b)", "relative_intensity": 0, "raman_active": true, "kinetic_energy": "C 68%, H 24%", "motion": "stretches C–C"}, {"frequency_cm-1": 1486, "symmetry": "B (⊥ b)", "relative_intensity": 2, "raman_active": true, "kinetic_energy": "C 49%, N 39%", "motion": "stretches C–N"}, {"frequency_cm-1": 1486, "symmetry": "A (∥ b)", "relative_intensity": 3, "raman_active": true, "kinetic_energy": "C 49%, N 39%", "motion": "stretches C–N"}, {"frequency_cm-1": 1528, "symmetry": "B (⊥ b)", "relative_intensity": 0, "raman_active": true, "kinetic_energy": "C 65%, H 32%"}, {"frequency_cm-1": 1530, "symmetry": "A (∥ b)", "relative_intensity": 0, "raman_active": true, "kinetic_energy": "C 65%, H 32%"}, {"frequency_cm-1": 1548, "symmetry": "B (⊥ b)", "relative_intensity": 12, "raman_active": true, "kinetic_energy": "C 54%, N 28%, H 17%", "motion": "stretches C–N antisymmetrically"}, {"frequency_cm-1": 1552, "symmetry": "A (∥ b)", "relative_intensity": 12, "raman_active": true, "kinetic_energy": "C 54%, N 28%, H 17%", "motion": "stretches C–N antisymmetrically"}, {"frequency_cm-1": 1601, "symmetry": "B (⊥ b)", "relative_intensity": 13, "raman_active": true, "kinetic_energy": "C 76%, O 19%", "motion": "stretches C–O antisymmetrically"}, {"frequency_cm-1": 1609, "symmetry": "A (∥ b)", "relative_intensity": 13, "raman_active": true, "kinetic_energy": "C 84%", "motion": "stretches C–C"}, {"frequency_cm-1": 1634, "symmetry": "B (⊥ b)", "relative_intensity": 12, "raman_active": true, "kinetic_energy": "C 85%", "motion": "stretches C–C"}, {"frequency_cm-1": 1636, "symmetry": "A (∥ b)", "relative_intensity": 10, "raman_active": true, "kinetic_energy": "C 90%", "motion": "stretches C–C antisymmetrically"}, {"frequency_cm-1": 1638, "symmetry": "B (⊥ b)", "relative_intensity": 2, "raman_active": true, "kinetic_energy": "C 90%", "motion": "stretches C–C antisymmetrically"}, {"frequency_cm-1": 1647, "symmetry": "A (∥ b)", "relative_intensity": 40, "raman_active": true, "kinetic_energy": "C 78%, O 19%", "motion": "stretches C–O antisymmetrically"}, {"frequency_cm-1": 3155, "symmetry": "B (⊥ b)", "relative_intensity": 0, "raman_active": true, "kinetic_energy": "H 92%", "motion": "stretches C–H"}, {"frequency_cm-1": 3155, "symmetry": "A (∥ b)", "relative_intensity": 2, "raman_active": true, "kinetic_energy": "H 92%", "motion": "stretches C–H"}, {"frequency_cm-1": 3174, "symmetry": "A (∥ b)", "relative_intensity": 0, "raman_active": true, "kinetic_energy": "H 92%", "motion": "stretches C–H"}, {"frequency_cm-1": 3174, "symmetry": "B (⊥ b)", "relative_intensity": 0, "raman_active": true, "kinetic_energy": "H 92%", "motion": "stretches C–H"}, {"frequency_cm-1": 3187, "symmetry": "A (∥ b)", "relative_intensity": 0, "raman_active": true, "kinetic_energy": "H 92%", "motion": "stretches C–H"}, {"frequency_cm-1": 3187, "symmetry": "B (⊥ b)", "relative_intensity": 0, "raman_active": true, "kinetic_energy": "H 92%", "motion": "stretches C–H"}, {"frequency_cm-1": 3201, "symmetry": "A (∥ b)", "relative_intensity": 0, "raman_active": true, "kinetic_energy": "H 92%", "motion": "stretches C–H"}, {"frequency_cm-1": 3201, "symmetry": "B (⊥ b)", "relative_intensity": 0, "raman_active": true, "kinetic_energy": "H 92%", "motion": "stretches C–H"}, {"frequency_cm-1": 3225, "symmetry": "B (⊥ b)", "relative_intensity": 21, "raman_active": true, "kinetic_energy": "H 91%", "motion": "stretches C–H"}, {"frequency_cm-1": 3227, "symmetry": "A (∥ b)", "relative_intensity": 16, "raman_active": true, "kinetic_energy": "H 91%", "motion": "stretches C–H"}, {"frequency_cm-1": 3232, "symmetry": "B (⊥ b)", "relative_intensity": 0, "raman_active": true, "kinetic_energy": "H 90%", "motion": "stretches C–H"}, {"frequency_cm-1": 3232, "symmetry": "A (∥ b)", "relative_intensity": 2, "raman_active": true, "kinetic_energy": "H 90%", "motion": "stretches C–H"}]}, "structure": {"cell": {"a": 13.06, "b": 7.882, "c": 8.172, "beta": 94.35}, "sites": [["Zn", "2a", 0, -0.001, 0], ["C", "4c", 0.0907, 0.2446, 0.2424], ["C", "4c", 0.0887, 0.8967, 0.7168], ["C", "4c", 0.1166, 0.5906, 0.6458], ["C", "4c", 0.1183, 0.7614, 0.6012], ["C", "4c", 0.1314, 0.4655, 0.5309], ["C", "4c", 0.1404, 0.8066, 0.4428], ["C", "4c", 0.1469, 0.5144, 0.3709], ["C", "4c", 0.1545, 0.6835, 0.326], ["C", "4c", 0.1964, 0.3883, 0.1051], ["O", "4c", 0.0603, 0.8422, 0.8549], ["O", "4c", 0.0907, 0.0477, 0.6753], ["N", "4c", 0.1036, 0.1636, 0.1051], ["N", "4c", 0.148, 0.3874, 0.2479], ["N", "4c", 0.1714, 0.2539, 0.0174], ["H", "4c", 0.0385, 0.2057, 0.3318], ["H", "4c", 0.1013, 0.5569, 0.7701], ["H", "4c", 0.13, 0.3324, 0.5646], ["H", "4c", 0.1422, 0.9398, 0.4114], ["H", "4c", 0.1674, 0.7179, 0.2008], ["H", "4c", 0.2483, 0.4878, 0.0736]], "relaxed_in": "r²SCAN+rVV10", "starting_structure": "a measured one from the Crystallography Open Database"}, "ground_state": {"method": "r²SCAN+rVV10", "program": "dft", "energy_above_hull_meV_per_atom": 240, "magnetic_order": "none"}, "notes_on_the_results": {"notes": ["The Born charges, as means over directions and each element's atoms, are 2.29 for Zn, 0.27 for C, −1.42 for O, −0.60 for N and 0.18 for H. A line's dipole needn't follow from the mean Born charges, since their principal values run from 1.87 to 2.75 for Zn, from −0.89 to 2.82 for C, from −2.68 to −0.71 for O, from −1.30 to −0.04 for N and from 0.01 to 0.60 for H.", "The polar mode at 15 cm⁻¹ is so soft that a small error in the forces would move it far.", "The lowest vibration at Γ, at 15 cm⁻¹, is too near zero to tell whether the crystal would distort.", "The remaining notes are on the crystal's structure and ground state.", "Its volume ends 5% smaller than in the measured structure from which it began. The calculation leaves out thermal and zero-point expansion."]}, "run_times": {"this_property": ["r²SCAN+rVV10 finite-difference Γ-point phonons with their ground state (41 atoms, 24 k-points): 20 min on 16 vCPUs (Intel Xeon).", "r²SCAN DFPT permittivity and Born charges with their ground state (41 atoms, 24 k-points, further k-points of its own for the field's response): 34 s on 16 vCPUs (Intel Xeon).", "Together these used 5.4 vCPU-hours."]}}